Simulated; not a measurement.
{"formula": "Sr8AsN4", "space_group": "F-43m", "property": "orbital make-up of the electronic states", "method": {"name": "r²SCAN+rVV10, with Löwdin's projections of the states", "program": "our DFT code", "known_error": "In our tests on 61 crystals, our DFT code and VASP agreed within 0.05 eV on a centre and 1 point on a share nine times in ten, but another choice of orbitals often changes a share by 10 to 60% of itself, and typically moves a centre by 0.1 eV, or by 0.3 for an early metal's d and 0.7 for a metal's p."}, "notes": ["Our DFT code projects the states on free atoms' orbitals, made orthogonal by Löwdin's method, and our own script averages over energy, so counts and shares are approximate.", "A shell's centre is the mean energy of the middle 80% of its filled states, over all its element's atoms, and its marks are the means around their 10% and 90% points. Its count includes its share of the bonds, so a formally empty shell has one too.", "What a shell has below the lowest energy that is counted, as in the 2s bands of N, O and F, is left out, so its count can be short.", "Energies are from the valence-band top, and states are counted down to −12 eV, or −17 for As 4s. A shell may have gaps between its marks, so its centre is a mean and needn't be a level. Weight in a distant band can pull a mark far out, and the centre too.", "The shares of the highest filled and the lowest empty state are means over any states that are degenerate with them. Those within 0.3 eV can differ, since a flatter band nearby can outweigh that state.", "The empty d shell of Sr is projected on for the shares, and not for the counts.", "The d shell of Sr is wide enough to take in part of the neighbours' states, so its weight in the filled states can be too high.", "The remaining notes are on the crystal's structure and ground state.", "r²SCAN+rVV10 can choose the wrong magnetic order, or give one to a crystal that really has none."], "caution": "Some of these results are doubtful; see the notes after them.", "values": {"filled_shells": {"As 4s": {"electrons_per_atom": 1.8, "centre_eV": -9.25, "lower_mark_eV": -9.3, "upper_mark_eV": -9.2}, "As 4p": {"electrons_per_atom": 4.9, "centre_eV": -1.14, "lower_mark_eV": -1.9, "upper_mark_eV": -0.6}, "N 2p": {"electrons_per_atom": 4.8, "centre_eV": -0.97, "lower_mark_eV": -1.7, "upper_mark_eV": -0.6}}, "shares_within_0.3_eV_of_the_valence_band_top_percent": {"Sr 4d": 37, "N 2p": 20, "As 4p": 12, "the rest": 30}, "shares_within_0.3_eV_of_the_conduction_band_bottom_percent": {"Sr 4d": 35, "N 2p": 12, "As 4p": 5, "As 4s": 1, "the rest": 47}, "shares_of_the_highest_filled_state_percent": {"Sr 4d": 44, "As 4p": 18, "N 2p": 18, "the rest": 21}, "shares_of_the_lowest_empty_state_percent": {"Sr 4d": 26, "N 2p": 14, "As 4p": 2, "As 4s": 1, "the rest": 57}}, "structure": {"cell": {"a": 11.297}, "sites": [["Sr", "16e", 0.1457, 0.1457, 0.1457], ["Sr", "16e", 0.6083, 0.6083, 0.6083], ["As", "4a", 0, 0, 0], ["N", "16e", 0.378, 0.378, 0.378]], "relaxed_in": "r²SCAN+rVV10", "starting_structure": "a calculated one from the Alexandria database"}, "ground_state": {"method": "r²SCAN+rVV10", "program": "our DFT code", "energy_above_hull_meV_per_atom": 108, "magnetic_order": "antiferromagnetic"}, "notes_on_the_results": {"notes": ["The rest of the states lies in shells that aren't named, such as most elements' outer s, or in no orbital, as between the atoms. At the conduction-band bottom it is so large that the named shells are a poor description. Most metals' empty p shells aren't projected on, so their neighbours' counts and shares take in part of that weight.", "The remaining notes are on the crystal's structure and ground state.", "Another structure of this formula, one from Alexandria in space group C2/m, lies 56 meV per atom below the crystal.", "Each spin is spread over several atoms or lies between them. The spin density's absolute value adds up to 0.95 μB per formula unit, and the moments within atomic spheres, without their signs, to 0.10. The state that counts as parallel spins has a net moment of 0.99 μB per formula unit."]}, "run_times": {"this_property": ["Our DFT code, r²SCAN+rVV10 single point with density of states, 2 runs (26 atoms, 48 k-points, 245-point k-mesh for the density of states, spin-polarised): 4.2 to 4.9 min each on 16 vCPUs (Intel Xeon).", "Of these, the runs added for the analysis of the shells (methods run: r²SCAN+rVV10) used 79 vCPU-minutes.", "A calculation may also rest on runs that weren't added for it."]}}